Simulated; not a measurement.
{"formula": "Rb2ZrTiS5", "space_group": "Cmc2_1", "property": "orbital make-up of the electronic states", "method": {"name": "r²SCAN+rVV10, with Löwdin's projections of the states", "program": "our DFT code", "known_error": "In our tests on 61 crystals, our DFT code and VASP agreed within 0.05 eV on a centre and 1 point on a share nine times in ten, but another choice of orbitals often changes a share by 10 to 60% of itself, and typically moves a centre by 0.1 eV, or by 0.3 for an early metal's d and 0.7 for a metal's p."}, "notes": ["Our DFT code projects the states on free atoms' orbitals, made orthogonal by Löwdin's method, and our own script averages over energy, so counts and shares are approximate.", "A shell's centre is the mean energy of the middle 80% of its filled states, over all its element's atoms, and its marks are the means around their 10% and 90% points. Its count includes its share of the bonds, so a formally empty shell has one too.", "Energies are from the valence-band top, and states are counted down to −17 eV. A shell may have gaps between its marks, so its centre is a mean and needn't be a level. Weight in a distant band can pull a mark far out, and the centre too.", "The shares of the highest filled and the lowest empty state are means over any states that are degenerate with them. Those within 0.3 eV can differ, since a flatter band nearby can outweigh that state.", "The rest of the states lies in shells that aren't named, such as most elements' outer s, or in no orbital, as between the atoms. Most metals' empty p shells aren't projected on, so their neighbours' counts and shares take in part of that weight.", "These states are calculated without spin–orbit coupling, which would split Rb 4p.", "The remaining notes are on the crystal's structure and ground state.", "The gap in r²SCAN+rVV10 is typically 20 to 30% too narrow, by our tests."], "values": {"filled_shells": {"Rb 4p": {"electrons_per_atom": 6.0, "centre_eV": -9.67, "lower_mark_eV": -10.2, "upper_mark_eV": -9.4}, "Zr 4d": {"electrons_per_atom": 2.7, "centre_eV": null, "lower_mark_eV": null, "upper_mark_eV": -0.8}, "Ti 3d": {"electrons_per_atom": 2.6, "centre_eV": null, "lower_mark_eV": null, "upper_mark_eV": -1.0}, "S 3p": {"electrons_per_atom": 4.8, "centre_eV": -1.74, "lower_mark_eV": -3.2, "upper_mark_eV": -0.4}}, "shares_within_0.3_eV_of_the_valence_band_top_percent": {"S 3p": 91, "Zr 4d": 5, "Ti 3d": 1, "the rest": 3}, "shares_within_0.3_eV_of_the_conduction_band_bottom_percent": {"Ti 3d": 67, "S 3p": 15, "Zr 4d": 11, "the rest": 7}, "shares_of_the_highest_filled_state_percent": {"S 3p": 92, "Zr 4d": 4, "Ti 3d": 1, "the rest": 3}, "shares_of_the_lowest_empty_state_percent": {"Ti 3d": 79, "S 3p": 13, "Zr 4d": 3, "the rest": 6}}, "structure": {"cell": {"a": 3.887, "b": 18.43, "c": 13.874}, "sites": [["Rb", "4a", 0, 0.1229, 0], ["Rb", "4a", 0, 0.1361, 0.3603], ["Zr", "4a", 0, 0.2082, 0.6525], ["Ti", "4a", 0, 0.4373, 0.2504], ["S", "4a", 0, 0.0481, 0.6587], ["S", "4a", 0, 0.3038, 0.0375], ["S", "4a", 0, 0.3168, 0.2893], ["S", "4a", 0, 0.3325, 0.6787], ["S", "4a", 0, 0.4948, 0.3846]], "relaxed_in": "r²SCAN+rVV10", "starting_structure": "a calculated one from the Alexandria database"}, "ground_state": {"method": "r²SCAN+rVV10", "program": "our DFT code", "energy_above_hull_meV_per_atom": 54, "magnetic_order": "none"}, "notes_on_the_results": {"notes": ["Part of Zr 4d lies far down, among the s bands, which pull its lower mark down to −8.8 eV, and can pull its centre too, which comes out at −2.45 eV, so neither is given as a value.", "Part of Ti 3d lies far down, among the s bands, which pull its lower mark down to −6.4 eV, and can pull its centre too, which comes out at −2.25 eV, so neither is given as a value.", "The highest energy at which Rb 4p holds most of the states is −9.23 eV, and the next band begins 5.50 eV above that."]}, "run_times": {"this_property": ["Our DFT code, r²SCAN+rVV10 single point with density of states (18 atoms, 147 k-points, 900-point k-mesh for the density of states): 3.0 min on 16 vCPUs (Intel Xeon)."]}}